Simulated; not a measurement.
{"formula": "SrGaPO", "space_group": "P6_3mc", "property": "Pockels effect", "method": {"name": "r²SCAN perturbation theory for χ⁽²⁾, the Raman tensors, the Born charges and the vibrations at Γ, in a clamped cell at 0 K and at low optical frequency", "program": "The DFT code, with our own scripts for combining those by Veithen, Gonze and Ghosez's formula", "known_error": "In our tests on ten bulk crystals with gaps over 1.5 eV in r²SCAN, a main entry was typically 16% from the measured one and 0.6 to 1.3 times it, but three or four times off against films of AlN and GaN, and other entries were rougher."}, "notes": ["r is in Voigt's notation, with x along a and z along c. Symmetry gives the entries that aren't listed, and all change sign in the inverted crystal.", "Each largest value is over all polarisations of the light and directions of the field. The field's sense, which isn't given, is the one that makes r positive, and its parts' signs follow that.", "A field E changes the refractive index n by −n³rE/2.", "The remaining notes are on the crystal's structure and ground state.", "The gap in r²SCAN is typically 20 to 30% too narrow, by our tests."], "structure": {"cell": {"a": 3.932, "c": 11.705}, "sites": [["Sr", "2b", "1/3", "2/3", 0], ["Ga", "2a", 0, 0, 0.2289], ["P", "2b", "1/3", "2/3", 0.2979], ["O", "2a", 0, 0, 0.0703]], "relaxed_in": "r²SCAN", "starting_structure": "a guess, made by putting other elements into another crystal's structure, and relaxing or resizing it with learned potentials"}, "values": {"largest_r_pm_per_V": 2.12, "largest_n3r_pm_per_V": 21.1, "largest_n3r_over_the_permittivity_along_the_field_pm_per_V": 2.05, "of_the_largest_r": {"light_polarised": "along c", "field": "along c", "electrons_part_pm_per_V": 1.12, "ions_part_pm_per_V": 1.01, "clamped_permittivity_along_the_field": 10.2, "vibrations_that_give_most": [{"frequency_cm-1": 160, "part_pm_per_V": 1.0, "kinetic_energy": "56% on Sr, 21% on Ga and 18% on P"}, {"frequency_cm-1": 286, "part_pm_per_V": 0.33, "kinetic_energy": "66% on P and 32% on Ga"}, {"frequency_cm-1": 582, "part_pm_per_V": -0.33, "kinetic_energy": "86% on O and 14% on Ga"}]}, "of_the_largest_n3r": {"light_polarised": "at θ = 30° from z, at any φ", "field": "at θ = 20° from z and at the light's φ", "refractive_index": 2.244, "r_pm_per_V": 1.87, "electrons_part_pm_per_V": 0.85, "ions_part_pm_per_V": 1.02, "vibrations_that_give_most": [{"frequency_cm-1": 160, "part_pm_per_V": 0.8, "kinetic_energy": "56% on Sr, 21% on Ga and 18% on P"}, {"frequency_cm-1": 286, "part_pm_per_V": 0.31, "kinetic_energy": "66% on P and 32% on Ga"}]}, "r_pm_per_V": {"r33": 2.12, "r51": 0.72, "r13": 0.7}, "electrons_parts_pm_per_V": {"r33": 1.12, "r51": 0.14, "r13": 0.09}, "ions_parts_pm_per_V": {"r33": 1.01, "r51": 0.58, "r13": 0.61}, "refractive_indices_for_light_polarised": {"across c": 2.659, "along c": 2.142}}, "ground_state": {"method": "r²SCAN", "program": "dft", "energy_above_hull_meV_per_atom": 0, "magnetic_order": "none"}, "notes_on_the_results": {"notes": ["The electrons' response keeps r²SCAN's own gap, which is about 2.4 eV on its k-mesh, though a mesh can miss the band edges. The cell is clamped, as above its acoustic resonances, so the part that a piezoelectric strain adds is left out.", "The ratio of n³r to the clamped permittivity along the field is largest for about the same light and field as r."]}, "run_times": {"this_property": ["r²SCAN DFPT Raman tensors and χ⁽²⁾ with their ground state (8 atoms, 72 k-points, 1,536-point k-mesh for the density and further k-points of its own for the field's response): 3.4 min on 16 vCPUs (AMD EPYC).", "r²SCAN DFPT Γ-point phonons, permittivity and Born charges with their ground state (8 atoms, 147 k-points, 484-point k-mesh for the density and further k-points of its own for the field's response): 57 s on 16 vCPUs (AMD EPYC).", "Together these used 69 vCPU-minutes."]}}